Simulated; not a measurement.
{"formula": "SrIrIn6", "space_group": "Pmma", "property": "Seebeck coefficient against doping and temperature", "of": {"carriers": "electrons"}, "method": {"name": "Boltzmann equation at a constant relaxation time, on r²SCAN's bands with spin–orbit coupling", "program": "The DFT code and BoltzTraP2 26.3.1", "known_error": "In our tests on six undoped semimetals at 300 K, it had the wrong sign in four, and missed the measured coefficients by 9 to 177 μV/K. In later tests with the DFT code on ScAs and WSi₂, whose bands overlap by over 1 eV, it had the right signs, and missed their small coefficients by up to 7 μV/K. Our only test on a doped crystal whose bands overlap by over 0.1 eV in r²SCAN was Cu₃SbSe₄, which is really a semiconductor, and there it missed measured coefficients by up to 340 μV/K."}, "notes": ["Each mass is that of one parabolic band with as many electrons and the same conductivity or Seebeck coefficient. Those are of the electrons alone, and count the undoped crystal's own among them.", "The values without an axis are for grains of all orientations side by side.", "While one sign of carrier conducts, the coefficient depends on how the relaxation time changes with energy, and not on its length. The second set of values has scattering in proportion to the density of states, which in doped crystals missed measurements by more, nearly always falling short, and sometimes had the wrong sign. Among undoped semimetals it had the measured sign in CoSi, NbP, NbAs, TaAs and ScAs, but on r²SCAN's bands not in Fe₂VAl.", "Doping only moves the Fermi level in the static crystal's bands, which is crude at 10²¹ per cm³. Phonon drag and polarons are left out, and whether the crystal can be so doped or so heated isn't calculated."], "caution": "Some of these results are doubtful; see the notes after them.", "structure": {"cell": {"a": 8.554, "b": 4.376, "c": 10.613}, "sites": [["Sr", "2e", 0.25, 0, 0.2937], ["Ir", "2e", 0.25, 0, 0.8579], ["In", "2a", 0, 0, 0], ["In", "2d", 0, 0.5, 0.5], ["In", "2e", 0.25, 0, 0.6021], ["In", "2f", 0.25, 0.5, 0.0428], ["In", "4j", 0.0612, 0.5, 0.7802]], "relaxed_in": "r²SCAN", "starting_structure": "a calculated one from the Open Quantum Materials Database"}, "values": {"seebeck_coefficient_microvolt_per_K": null}, "ground_state": {"method": "r²SCAN", "program": "dft", "energy_above_hull_meV_per_atom": 0, "magnetic_order": "none"}, "notes_on_the_results": {"notes": ["The interpolation misses further points by about 16 meV, which is more than our check allows. So the figures are only a guide, and aren't counted as this crystal's values.", "The undoped crystal's own electrons and holes change the coefficient by 10 μV/K or more up to 10²⁰ per cm³ at 300 K, up to 10²¹ at 600 K and up to 10²¹ at 900 K, and the second set's often at heavier doping and lower temperature too. Those values, of which some even have their sign reversed, hang on the overlap, and on giving electrons and holes the same relaxation time.", "The bands have an overlap of 2.62 eV, against an overlap of 2.52 eV without spin–orbit coupling. A narrow gap or an overlap can change much with the method, and these results with it.", "Within 0.3 eV of their bottom, the conduction bands have minima at a point near k = (0, 0.5, 0.42) (2 valleys). Here k is in the reciprocal axes of the conventional cell. Valleys with a barrier of under 15 meV between them count as one.", "BoltzTraP2 interpolated the bands from 677 k-points that symmetry leaves distinct, and misses further points in and around the overlap by about 16 meV.", "If the real crystal has a gap, even HSE06 may leave it too narrow or closed, since the structure was relaxed without one, which can move the bonds that set it.", "The undoped values hang on the overlap, and the coefficient above all on the assumption that electrons and holes have the same relaxation time.", "The highest power factor is sought among the dopings of 10¹⁷ to 10²¹ per cm³ that give the coefficient the carriers' own sign, and leave the Fermi level within 0.5 eV of the overlap. At 300, 600 and 900 K it is still rising at one of those limits. At 300, 600 and 900 K its coefficient is under 100 μV/K in size, so the carriers' own conduction of heat would leave a poor thermoelectric."]}, "run_times": {"this_property": ["r²SCAN+SOC single point with band energies, 6 runs (16 atoms, 144 k-points): from 50 s (bands at 28 k-points) to 2.4 min (bands at 162 k-points) on 16 vCPUs (AMD EPYC), summing to 11 min.", "BoltzTraP2, band interpolation and Boltzmann transport (16 atoms, 23 bands, 677 irreducible k-points): 15 s on 4 vCPUs (AMD EPYC).", "BoltzTraP2, band interpolation and search for valleys (16 atoms, 23 bands, 677 irreducible k-points): 9 s on 4 vCPUs (AMD EPYC).", "Together these used 3.0 vCPU-hours."]}}